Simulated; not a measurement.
{"formula": "LaAuAl", "space_group": "Pnma", "property": "optical response and colour of a metal", "method": {"name": "r²SCAN", "program": "dft", "known_error": "In our tests on 21 metals, its reflectance near 633 nm missed the measured one by 4 percentage points in the median, but by 19 to 28 in copper, TiN and AuAl₂, and in an earlier test by 38 in VN."}, "notes": ["The spectrum is that of independent particles, without local fields or spin–orbit coupling. The free electrons' damping isn't calculated, but taken as 0.1 eV. The transitions between bands are smeared by 0.1 eV, and their lifetimes, which would smooth peaks and dips, are left out.", "A reflectance is a flat surface's at normal incidence, and the colour is that of its mirror reflection in daylight. They and ε are means over polarisations. The film is free-standing and has that mean ε, and the sunlight is AM1.5G. The sphere is far smaller than the wavelength, and a value for a range is a mean over photon energy.", "r²SCAN puts the filled d bands of Au too high, so any transitions from them begin too low, in a true metal by some tenths of an eV. r²SCAN misplaces the f levels of La, so the transitions from or to them are unreliable.", "The lowest plasmon is taken as the first energy at which ε₁ rises through zero with an ε₂ under 2, or under 5 if that zero is sharp. The strongest peak of energy loss can lie far higher. Over 8 eV ε₁ often grazes zero, so the plasmon can be many eV wide, and another zero could have counted. Its energy hasn't been tested against measurement.", "The remaining notes are on the crystal's structure and ground state.", "A real form can lie above another if it is made at high pressure or temperature. DFT can also misrank two forms, as r²SCAN puts rutile above anatase, and hcp Co above bcc."], "structure": {"cell": {"a": 7.728, "b": 4.668, "c": 7.704}, "sites": [["La", "4c", 0.0134, 0.25, 0.1904], ["Au", "4c", 0.3063, 0.25, 0.9079], ["Al", "4c", 0.1705, 0.25, 0.583]], "relaxed_in": "r²SCAN", "starting_structure": "a calculated one from the Materials Project"}, "values": {"unscreened_plasma_energy_of_free_electrons_eV": 3.1, "least_unscreened_plasma_energy_over_polarisations_eV": 2.86, "polarisation_of_plasmon_and_onset": "along a", "lowest_plasmon_eV": 12.75, "interband_onset_eV": null, "reflectance_percent": {"450 nm": 52, "550 nm": 55, "633 nm": 53, "650 nm": 52}, "permittivity_at_633_nm": {"ε1": 0.71, "ε2": 20}, "interband_ε2": {"0.5 eV": 52, "0.75 eV": 35, "1 eV": 39, "1.25 eV": 30, "1.5 eV": 21, "2 eV": 21, "3 eV": 10, "5 eV": 8.0}, "colour_CIELAB": {"L*": 79, "a*": -1, "b*": 2, "C*": 3}, "sunlight_absorbed_by_an_opaque_piece_percent": 42, "daylight_through_a_10_nm_film_percent": 25, "width_of_hyperbolic_range_eV": 0.0, "absorption_of_a_small_sphere_in_water_um2_per_um3": {"400 to 700 nm": 19, "700 to 1350 nm": 5.9}, "mean_interband_ε2_from_800_to_2500_nm": 33}, "ground_state": {"method": "r²SCAN", "program": "dft", "energy_above_hull_meV_per_atom": 23, "magnetic_order": "none"}, "notes_on_the_results": {"notes": ["The free electrons' plasma energy is 3.10 eV (3.3 along a, 3.1 along b and 2.9 along c). The plasmon is given for light polarised along a, where the crystal conducts best. That polarisation's ε₁ first rises through zero at 0.71 eV, but with an ε₂ of 34 that is too damped to count as a plasmon. The lowest zero that is sharp, or has little loss, is the plasmon at 12.75 eV.", "For light polarised along a, the ε₂ of the transitions between bands is already over 1 at 0.3 eV, the lowest energy that is looked at, so no onset is given. A clear window, in which it stays under 1 just above the plasmon, is looked for only where the plasmon lies under 5 eV.", "At 633 nm, by axis, ε is −0.58 + 14i along a, 1.9 + 18i along b and 0.86 + 30i along c. Depending on the polarisation, it reflects 49% along a, 50% along b and 59% along c, a contrast of 11 points by the unrounded values.", "The absorption of a small sphere of it in water has no strong, clear peak between 0.5 and 5 eV, but rises to 58 μm² per μm³ by 5 eV. The sphere's plasmon needs ε₁ near −3.5 and a small ε₂.", "From 3.28 eV to 5.30 eV, ε₁ is negative for one polarisation and positive for another, and that is the widest of several such stretches. But to count as hyperbolic it has to be larger in size than ε₂ in both, and no such range is 0.05 eV wide. Within that stretch it comes nearest at 3.70 eV, where ε is 0.14 + 7.1i along a, 1.5 + 8.8i along b and −1.2 + 7.4i along c.", "The remaining notes are on the crystal's structure and ground state.", "The crystal lies 23 meV per atom above another structure of this formula, one from OQMD in space group Imm2."]}, "run_times": {"this_property": ["r²SCAN single point with independent-particle optics (12 atoms, 224 k-points, 126 empty bands): 54 min on 4 vCPUs (AMD EPYC)."]}}